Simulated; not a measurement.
{"formula": "NaPu2F9", "space_group": "Cc", "property": "magnetic ordering temperature, exchange couplings and magnons", "method": {"name": "r²SCAN+U (U = 1 eV on Pu) fit to collinear orders' energies, with a classical Monte Carlo", "program": "The DFT code and UppASD 6.0.2", "known_error": "Our tests had too few crystals with such spins to give its error."}, "notes": ["These values belong to the calculated collinear order, which may well not be the real one, and another order would have others.", "The couplings are from the energies of collinear orders, with the relaxed crystal held. 13 runs were made, in cells of up to 48 atoms. The k-meshes have 18 to 30 points.", "The Curie–Weiss temperature is much rougher than an ordering temperature, and can have the wrong sign where couplings compete.", "With the same couplings, quantum spins S would have mean-field and Curie–Weiss temperatures (S + 1)/S times as large as these classical ones.", "With a U the couplings and magnons may still be too strong. Classical spins order too low, which can hide that in the temperature.", "An element's sites are numbered as they come in the structure.", "The remaining notes are on the crystal's structure and ground state.", "r²SCAN+U can choose the wrong magnetic order, or give one to a crystal that really has none."], "caution": "The crystal's structure or ground state is in some doubt; see the notes after the results.", "structure": {"cell": {"a": 11.447, "b": 6.833, "c": 8.639, "beta": 102.39}, "sites": [["Na", "4a", 0, 0.1025, 0], ["Pu", "4a", 0.1798, 0.4094, 0.4182], ["Pu", "4a", 0.2788, 0.0909, 0.7825], ["F", "4a", 0.119, 0.1158, 0.2793], ["F", "4a", 0.123, 0.1688, 0.5746], ["F", "4a", 0.1291, 0.2669, 0.8678], ["F", "4a", 0.1516, 0.454, 0.1482], ["F", "4a", 0.3018, 0.048, 0.0508], ["F", "4a", 0.3297, 0.2292, 0.3395], ["F", "4a", 0.3366, 0.3278, 0.6222], ["F", "4a", 0.3374, 0.3885, 0.9128], ["F", "4a", 0.4791, 0.0757, 0.8508]], "relaxed_in": "r²SCAN+U (U = 1 eV on Pu)", "starting_structure": "a guess, made by putting other elements into another crystal's structure, and relaxing or resizing it with learned potentials"}, "values": {"curie_temperature_K": null}, "ground_state": {"method": "r²SCAN+U", "program": "dft", "energy_above_hull_meV_per_atom": 0, "magnetic_order": "ferromagnetic", "kind_of_order_is_decided_in_this_method": false}, "notes_on_the_results": {"notes": ["Because of the f moments of Pu, none of the figures below is given as a value.", "They are fitted to E = −Σ J e·e over pairs of unit vectors, so a positive J favours parallel spins. There are 7 couplings, out to 5.6 Å, which take in those of longer bonds. The fit misses the energies by 0.01 meV per spin, where those energies span 2.6 meV per spin. The spins are Pu1 4.0 and Pu2 4.0 μB, by the orders' net moments. Spin–orbit coupling is left out, and the functional describes the f moments of Pu badly, so what follows may be far from the truth.", "The chief couplings in meV, each with the first atom's number of such neighbours: Pu1–Pu2 −0.26 (1 at 3.79 Å), +0.47 (1 at 3.86 Å), +0.37 (1 at 3.86 Å), −0.53 (1 at 4.49 Å), +0.03 (1 at 5.60 Å); Pu1–Pu1 +0.73 (2 at 4.49 Å); Pu2–Pu2 +0.98 (2 at 4.49 Å).", "All of one atom's couplings add up to: Pu1 +1.53, Pu2 +2.04 meV.", "Cooled in UppASD, the model ends in another collinear order, 0.53 meV per spin below this order. That gain is 37.5% of the cooled state's energy. In that state the Pu1–Pu2 pairs at 4.49 Å that are parallel in this order have a mean cosine of −1.00.", "In a classical Monte Carlo (UppASD) the cooled state orders at 6.6 K, against 11 K in mean field. That state isn't the collinear order that was calculated. The Curie–Weiss temperature is +6.9 K for these classical spins.", "The remaining notes are on the crystal's structure and ground state.", "The ground state's moments on plutonium are the spins alone, without the orbital moments that spin–orbit coupling brings. The real moments on plutonium, and their order, may be quite different, or they may vanish.", "The magnetic order is undecided, since the lowest states are too close to rank with confidence.", "The gap depends on the order: in r²SCAN+U and on the same k-points, another state, with opposed spins and no net moment, has a gap that is 0.07 eV wider."]}, "run_times": {"this_property": ["r²SCAN+U single point, 2 runs (24 atoms, 30 k-points, spin-polarised): 3.1 to 3.6 min each on 4 vCPUs (Intel Xeon).", "r²SCAN+U single point, 11 runs (spin-polarised): from 32 s (24 atoms, 30 k-points) to 2.7 min (48 atoms, 18 k-points) on 16 vCPUs, summing to 17 min.", "UppASD, classical Heisenberg Monte Carlo temperature scan with the model's ground state (4 spins and 14 couplings per cell, supercells of some thousands of spins): 22 s on 16 vCPUs (AMD EPYC).", "Together these used 5.1 vCPU-hours."]}}